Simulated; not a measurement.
{"formula": "C16H11ClOSe", "space_group": "P-1", "property": "effective masses", "method": {"name": "r²SCAN+rVV10 without spin–orbit coupling or phonons, as the bare bands' conductivity masses, averaged over each edge's carriers at 300 K", "program": "The DFT code and BoltzTraP2 26.3.1"}, "notes": ["A carrier's mass is the harmonic mean over directions.", "The distance to the next band is the least at one k-point, among the states within 0.1 eV of the edge.", "A density-of-states mass gives the effective density of states at 300 K, and can lie under the conductivity mass where a band isn't parabolic.", "Values are capped at 50 mₑ. A heavier mass is only rough, and the interpolation's noise can make it far too light.", "Coordinates of k are in the reciprocal axes of the conventional cell.", "The remaining notes are on the crystal's structure and ground state.", "In a crystal of molecules, the gap in r²SCAN+rVV10 was typically 35 to 45% narrower than by G₀W₀ in our tests."], "caution": "Some of these results are doubtful; see the notes after them.", "values": {"electron_mass_mₑ": 6.4, "electron_masses_by_direction_mₑ": {"at 2° from a": 2.4, "at 3° from the normal to the ac plane": 36, "at 6° from the normal to the ab plane": "over 50"}, "electron_density_of_states_mass_mₑ": 8.1, "effective_density_of_conduction_states_at_300_K_per_cm3": 5.8e+20, "conduction_bottom_at": "Γ", "distance_to_the_next_conduction_band_eV": 0.23, "hole_mass_mₑ": 16, "hole_masses_by_direction_mₑ": {"at 2° from a": 5.8, "at 5° from the normal to the ab plane": "over 50", "normal to the ac plane": "over 50"}, "hole_density_of_states_mass_mₑ": 12, "effective_density_of_valence_states_at_300_K_per_cm3": 1.1e+21, "valence_top_at": "zone-boundary point k = (0.5, 0, 0.5)", "distance_to_the_next_valence_band_eV": 0.04}, "structure": {"cell": {"a": 7.537, "b": 9.158, "c": 9.809, "alpha": 84.48, "beta": 73.27, "gamma": 82.97}, "sites": [["C", "2i", 0.0485, 0.2839, 0.4293], ["C", "2i", 0.0742, 0.8991, 0.6704], ["C", "2i", 0.0946, 0.0135, 0.3072], ["C", "2i", 0.0949, 0.7638, 0.6115], ["C", "2i", 0.1781, 0.2931, 0.8847], ["C", "2i", 0.1903, 0.3418, 1.0094], ["C", "2i", 0.2179, 0.1973, 0.4077], ["C", "2i", 0.2183, 0.385, 0.758], ["C", "2i", 0.2386, 0.0637, 0.3462], ["C", "2i", 0.2438, 0.4836, 0.0135], ["C", "2i", 0.2618, 0.534, 0.1399], ["C", "2i", 0.2688, 0.523, 0.7606], ["C", "2i", 0.2848, 0.578, 0.8858], ["C", "2i", 0.3158, 0.6712, 0.1418], ["C", "2i", 0.3407, 0.7186, 0.8911], ["C", "2i", 0.355, 0.7647, 0.0164], ["H", "2i", 0.0301, 0.3884, 0.4773], ["H", "2i", 0.113, 0.9074, 0.2622], ["H", "2i", 0.1355, 0.1844, 0.8834], ["H", "2i", 0.1596, 0.2717, 0.1072], ["H", "2i", 0.1885, 0.9387, 0.6979], ["H", "2i", 0.2093, 0.3487, 0.6583], ["H", "2i", 0.2356, 0.462, 0.2363], ["H", "2i", 0.3314, 0.2347, 0.4377], ["H", "2i", 0.3338, 0.704, 0.2397], ["H", "2i", 0.3777, 0.79, 0.7945], ["H", "2i", 0.4013, 0.8721, 0.0178], ["O", "2i", 0.3098, 0.5241, 0.4658], ["Se", "2i", 0.3328, 0.64, 0.5786], ["Cl", "2i", 0.4498, 0.9536, 0.3199]], "relaxed_in": "r²SCAN+rVV10", "starting_structure": "a measured one from the Crystallography Open Database"}, "ground_state": {"method": "r²SCAN+rVV10", "program": "dft", "energy_above_hull_meV_per_atom": 254, "magnetic_order": "none"}, "notes_on_the_results": {"notes": ["Electrons, whose edge lies at Γ: 2.35 mₑ at 2° from a, 36.3 at 3° from the normal to the ac plane and 78 at 6° from the normal to the ab plane, with a harmonic mean of 6.45. Their density-of-states mass, with all bands and valleys, is 8.09 mₑ. At the edge's own wavevector, the next band lies 0.49 eV higher. Among the states within 0.1 eV of the edge, that vertical distance falls to about 0.23 eV.", "Holes, whose edge lies at the zone-boundary point k = (0.5, 0, 0.5): 5.82 mₑ at 2° from a, 97 at 5° from the normal to the ab plane and 260 normal to the ac plane, with a harmonic mean of 16.1. Their density-of-states mass, with all bands and valleys, is 12.2 mₑ. At the edge's own wavevector, the next band lies 0.06 eV lower. Among the states within 0.1 eV of the edge, that vertical distance falls to about 0.04 eV.", "HSE06 puts the valence top at zone-boundary point k = (0.5, 0, 0), so the holes' masses may differ from these.", "The remaining notes are on the crystal's structure and ground state.", "Its volume ends 6% smaller than in the measured structure from which it began. The calculation leaves out thermal and zero-point expansion."], "on_the_method": {"known_error": "We have no test on crystals of molecules or on bands as narrow as its electrons' and holes', whose masses depend strongly on the functional, and whose real carriers often hop as small polarons."}}, "run_times": {"this_property": ["r²SCAN+rVV10 single point with band energies, 5 runs (60 atoms, 18 k-points): from 4 s (bands at 1 k-point) to 97 s (bands at 320 k-points) on 16 vCPUs, summing to 4.4 min.", "BoltzTraP2, band interpolation and Boltzmann transport (60 atoms, 6 bands, 308 irreducible k-points): 2 s on 4 vCPUs (AMD EPYC).", "Together these used 71 vCPU-minutes."]}}